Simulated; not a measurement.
{"series": "Core levels of the products of the adsorption of Si2H6 on the bare nonpolar faces of hexagonal semiconductors", "what_changes": "the compound", "about": "These values are gathered from the members' own records, and the series may have further members that aren't given here. A pair of members is compared in the methods that have both. The methods disagree on it if two put it in opposite orders, each by more than any stated margin, and it's otherwise too close to tell if one is within that margin. Signs are counted likewise. A percentage is null where the mean size is within the margin. Agreement between methods doesn't show that they're right.", "quantities": [{"quantity": "Si 2p3/2 binding energy from the clean face's vacuum level, in eV", "methods_and_checks": ["Plane-wave PAW DFT in VASP 6.6.1, as the difference of total energies with and without a core hole, corrected on a surface for the hole's periodic images. Each functional takes the same structure, which r²SCAN+rVV10 in our DFT code relaxed, mostly from a learned potential's proposal. Each element's binding energies are tied to one measured line, so the functionals' agreement on their size shows little, and it's their changes between members that test them. The runs have a frozen core, and on our test molecules r²SCAN's 2p shifts of Al, Si, P and S were on average 6 to 7% larger than all-electron PySCF's, by up to 0.6 eV, and some metals' were off by as large a share or more. A small shift whose initial- and final-state parts nearly cancel can be off by a larger one. A member with unlike atoms of an element gives the sort that its note names. Unless the quantity names an element, that atom can be of another element from one member to the next, as the one that binds comes first. Outside metals each face has its own zero, its vacuum level, so a change of binding energy between faces includes that of their potentials, and spectra wouldn't show it as it stands. Members can differ in their site and coverage, and their own records have the known errors."], "members": [{"member": "bare AlN(10-10)", "note": "2p3/2 of Si in H4Si2, bonded to 2 H and Si, and to N of the surface; its sort is unchecked against measurements", "r²SCAN": 106.17, "HSE06": 106.24, "PBEsol": 106.15}, {"member": "bare GaN(10-10)", "note": "2p3/2 of Si in H4Si2, bonded to 2 H and Si, and to N of the surface; its sort is unchecked against measurements", "r²SCAN": 106.04, "HSE06": 106.08, "PBEsol": 106.03}, {"member": "bare wurtzite ZnO(10-10)", "note": "2p3/2 of Si in H4Si2, bonded to 2 H and Si, and to O of the surface; its sort is unchecked against measurements", "r²SCAN": 106.42, "HSE06": 106.5, "PBEsol": 106.36}], "agreement": {"margin": 0.1, "all methods": {"on_each_member's_sign": {"agree": 3, "disagree": 0}, "on_each_pair's_order": {"agree": 3, "disagree": 0}}, "HSE06 against r²SCAN": {"on_each_member's_sign": {"agree": 3, "disagree": 0}, "on_each_pair's_order": {"agree": 3, "disagree": 0}, "mean_difference": 0.0633, "mean_absolute_difference_as_percent_of_the_mean_size": 0.1, "mean_absolute_difference_in_changes_between_members_as_percent_of_their_mean_size": 10.5}, "PBEsol against r²SCAN": {"on_each_member's_sign": {"agree": 3, "disagree": 0}, "on_each_pair's_order": {"agree": 3, "disagree": 0}, "mean_difference": -0.03, "mean_absolute_difference_as_percent_of_the_mean_size": 0.0, "mean_absolute_difference_in_changes_between_members_as_percent_of_their_mean_size": 13.2}}}, {"quantity": "shift from free Si2H6's Si bonded to 3 H and Si, in eV", "methods_and_checks": ["Plane-wave PAW DFT in VASP 6.6.1, as the difference of total energies with and without a core hole, corrected on a surface for the hole's periodic images. Each functional takes the same structure, which r²SCAN+rVV10 in our DFT code relaxed, mostly from a learned potential's proposal. Each element's binding energies are tied to one measured line, so the functionals' agreement on their size shows little, and it's their changes between members that test them. The runs have a frozen core, and on our test molecules r²SCAN's 2p shifts of Al, Si, P and S were on average 6 to 7% larger than all-electron PySCF's, by up to 0.6 eV, and some metals' were off by as large a share or more. A small shift whose initial- and final-state parts nearly cancel can be off by a larger one. A member with unlike atoms of an element gives the sort that its note names. Unless the quantity names an element, that atom can be of another element from one member to the next, as the one that binds comes first. Outside metals each face has its own zero, its vacuum level, so a change of binding energy between faces includes that of their potentials, and spectra wouldn't show it as it stands. Members can differ in their site and coverage, and their own records have the known errors."], "members": [{"member": "bare AlN(10-10)", "note": "2p3/2 of Si in H4Si2, bonded to 2 H and Si, and to N of the surface; counted from free Si2H6's Si bonded to 3 H and Si; its sort is unchecked against measurements", "r²SCAN": -0.41, "HSE06": -0.36, "PBEsol": -0.47}, {"member": "bare GaN(10-10)", "note": "2p3/2 of Si in H4Si2, bonded to 2 H and Si, and to N of the surface; counted from free Si2H6's Si bonded to 3 H and Si; its sort is unchecked against measurements", "r²SCAN": -0.54, "HSE06": -0.52, "PBEsol": -0.59}, {"member": "bare wurtzite ZnO(10-10)", "note": "2p3/2 of Si in H4Si2, bonded to 2 H and Si, and to O of the surface; counted from free Si2H6's Si bonded to 3 H and Si; its sort is unchecked against measurements", "r²SCAN": -0.16, "HSE06": -0.09, "PBEsol": -0.26}], "agreement": {"margin": 0.1, "all methods": {"on_each_member's_sign": {"agree": 2, "disagree": 0, "too_close_to_tell": 1}, "on_each_pair's_order": {"agree": 3, "disagree": 0}}, "HSE06 against r²SCAN": {"on_each_member's_sign": {"agree": 2, "disagree": 0, "too_close_to_tell": 1}, "on_each_pair's_order": {"agree": 3, "disagree": 0}, "mean_difference": 0.0467, "mean_absolute_difference_as_percent_of_the_mean_size": 12.6, "mean_absolute_difference_in_changes_between_members_as_percent_of_their_mean_size": 13.2}, "PBEsol against r²SCAN": {"on_each_member's_sign": {"agree": 3, "disagree": 0}, "on_each_pair's_order": {"agree": 3, "disagree": 0}, "mean_difference": -0.07, "mean_absolute_difference_as_percent_of_the_mean_size": 18.9, "mean_absolute_difference_in_changes_between_members_as_percent_of_their_mean_size": 13.2}}}, {"quantity": "shift from the substrate's own line, of a surface atom that the species has changed, in eV", "methods_and_checks": ["Plane-wave PAW DFT in VASP 6.6.1, as the difference of total energies with and without a core hole, corrected on a surface for the hole's periodic images. Each functional takes the same structure, which r²SCAN+rVV10 in our DFT code relaxed, mostly from a learned potential's proposal. Each element's binding energies are tied to one measured line, so the functionals' agreement on their size shows little, and it's their changes between members that test them. The runs have a frozen core, and on our test molecules r²SCAN's 2p shifts of Al, Si, P and S were on average 6 to 7% larger than all-electron PySCF's, by up to 0.6 eV, and some metals' were off by as large a share or more. A small shift whose initial- and final-state parts nearly cancel can be off by a larger one. A member with unlike atoms of an element gives the sort that its note names. Unless the quantity names an element, that atom can be of another element from one member to the next, as the one that binds comes first. Outside metals each face has its own zero, its vacuum level, so a change of binding energy between faces includes that of their potentials, and spectra wouldn't show it as it stands. Members can differ in their site and coverage, and their own records have the known errors."], "members": [{"member": "bare AlN(10-10)", "note": "1s of surface N bonded to 3 Al, and to Si of the species; its sort is unchecked against measurements", "r²SCAN": 1.06, "HSE06": 1.07, "PBEsol": 1.0}, {"member": "bare GaN(10-10)", "note": "1s of surface N bonded to 3 Ga, and to Si of the species; its sort is unchecked against measurements", "r²SCAN": 0.65, "HSE06": 0.65, "PBEsol": 0.59}, {"member": "bare wurtzite ZnO(10-10)", "note": "1s of surface O bonded to 2 Zn, and to Si of the species; its sort is unchecked against measurements", "r²SCAN": 1.15, "HSE06": 1.16, "PBEsol": 1.07}], "agreement": {"margin": 0.1, "all methods": {"on_each_member's_sign": {"agree": 3, "disagree": 0}, "on_each_pair's_order": {"agree": 2, "disagree": 0, "too_close_to_tell": 1}}, "HSE06 against r²SCAN": {"on_each_member's_sign": {"agree": 3, "disagree": 0}, "on_each_pair's_order": {"agree": 2, "disagree": 0, "too_close_to_tell": 1}, "mean_difference": 0.00667, "mean_absolute_difference_as_percent_of_the_mean_size": 0.7, "mean_absolute_difference_in_changes_between_members_as_percent_of_their_mean_size": 2.0}, "PBEsol against r²SCAN": {"on_each_member's_sign": {"agree": 3, "disagree": 0}, "on_each_pair's_order": {"agree": 2, "disagree": 0, "too_close_to_tell": 1}, "mean_difference": -0.0667, "mean_absolute_difference_as_percent_of_the_mean_size": 7.0, "mean_absolute_difference_in_changes_between_members_as_percent_of_their_mean_size": 4.0}}}]}